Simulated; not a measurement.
{"step": "Ru(dmbd)(CO)3* → Ru(CO)3* + dmbd*", "covered_by": "NH*, 12 in the cell, or 7.5 a nm²", "abbreviations": {"dmbd": "2,3-dimethylbutadiene, C6H10"}, "face": "Ru(0001)", "about": "Part of a network of reactions for the thermal atomic layer deposition of Ru on itself. The slab was cut from the crystal at rev-vdW-DF2's lattice (a = 2.711, c = 4.276 Å), and is 6.4 Å thick, with its lowest 50% of atoms held. In rev-vdW-DF2's tests of this slab with Cl, CO and an adatom, a finer k-mesh than the energies' moved an energy of adsorption by up to 0.01 eV (0.5%), a wider cell (where the site was the same) by 0.01 eV (0.6%), and more held layers by 0.07 eV (3.3%), where the percentages are of those energies' mean size.", "method": "Plane-wave PAW DFT in our DFT code. rev-vdW-DF2 made the structures and vibrations, from starts that learned potentials proposed, and r²SCAN+rVV10, optB88-vdW and RPBE are single points on those structures. optB88-vdW is close kin to rev-vdW-DF2, so their agreement shows little. RPBE has no dispersion, so it binds large fragments too weakly, to the slab and to each other. A star marks what is adsorbed. Energies are electronic, with no zero-point energy unless they say so. PET-MAD ran with D3 dispersion. The slab is Ru100, with its lowest 50 atoms held, in a cell of 1.59 nm² by 25 Å, with a dipole correction. Its k-mesh is 2×2 shifted for structures and 3×3 shifted for energies, which are extrapolated from a Gaussian smearing of 0.2 eV. Each energy had a search for lower electronic states. rev-vdW-DF2's also tested for a magnet, and the other methods have spin only where it found one. In a bond or a structure the slab's atoms are marked (s) and the layer's (l), and z is from the slab's highest atom under the layer alone. Atoms count as bonded within 1.22 times the sum of their covalent radii plus 0.1 Å, and hollows of different stacking aren't told apart. Wavenumbers are with the slab held still, so by the reduced mass the stretch of a bond to one of its atoms is too low, by up to about half where that atom is much the lighter. The layer is held still too, so the stretch of a heavy atom's bond to one of its light atoms can be several times too low. The layer's copies are spectators, and whatever the equation names is added to them. Every structure has that same count, which stay whole on the slab but are arranged anew, and its energy is taken against the layer alone, as its own search arranged it, which needn't be the lowest way. What is added can squeeze the spectators into the rest of a small cell, which can cost more than on a wide face at this coverage. Only a metal atom that is added, bare or in a complex, may bond to spectators, and not if one of its ligands is their like. Any other bond to one counts as another species, and so as another step. Whether such a layer would form, or last at a process's temperature, isn't tested here. Each reactant and product is at its lowest found, in a cell of its own with the whole layer. But Ru(dmbd)(CO)3* was sought by landing the free molecule, so a lower form may lie behind a barrier. A path may pass through such a form, and the values still count from the given one.", "the_layer_alone_in_rev-vdW-DF2": {"copies_by_their_bonds": {"N to 3 Ru": 12}}, "search": "The learned potential PET-MAD began 64 scans, tried tops in 96 further arrangements of the spectators, and refined the lowest. DFT tried 3 of its lowest paths, and a lower one may exist. Moves between sites, of the spectators too, are taken to be faster than the step.", "known_errors": ["Against 15 barriers of small molecules on Ru, Rh, Ir and NiAl, derived from measurements (three are those of functionals that match molecular beams, one of them RPBE), the mean absolute error was 0.41 eV (46% of the mean size) in rev-vdW-DF2, 0.50 (55%) in r²SCAN+rVV10, 0.35 (39%) in optB88-vdW and 0.16 (18%) in RPBE. On average rev-vdW-DF2 put the 7 from the gas 0.56 eV (77%) too low, the 5 splittings on the surface 0.29 eV (31%) too low and the 3 recombinations 0.28 eV (22%) too high. In rev-vdW-DF2, 29 differences between them of over 0.2 eV (0.87 on average) were 58% off, and 86% had the right sign. So rev-vdW-DF2 missed our pass mark (0.2 eV and 25%, with differences under 50% off and 85% right in sign). RPBE met it. Trends between faces are barely tested. No measured case had a halogen, a precursor or a large ligand, or was on Mo or a silicide.", "In all 26 whole reactions that were checked against tabulated enthalpies (of metal halides, carbonyls and RuO₄), all four methods put the way from the gaseous precursor to the film too far uphill, by a mean 1.6 to 1.9 eV a molecule (47% to 57% of the mean size). Their spread doesn't show this error, and how it's shared among the steps is unknown.", "That check is of clean faces. Among spectators only two values were checked, water's binding among O on Ru and CO's barrier to burning among O on Rh (with 0.44 of a layer, against the measured 0.5), and the mean absolute error was 0.18 eV (20% of the mean size) in rev-vdW-DF2, 0.33 (37%) in r²SCAN+rVV10, 0.18 (21%) in optB88-vdW and 0.27 (30%) in RPBE. These are too few for a pass.", "A lower arrangement may exist. A fragment that is no step's reactant has seldom had such a start.", "It found one for 1 of the 2 that had none.", "In 14 random cases with no spin in the narrower cells, VASP's r²SCAN+rVV10 gave the saddles' heights over their two ends within 0.008 eV of this program's on average (1.0% of their mean size), and 0.04 eV at worst."], "outcome": "On the lowest proposed path DFT couldn't converge this step's saddle, so the barrier is only an estimate, which may be too high or too low. The top is no stationary point: DFT relaxed it with its reacting coordinates held where PET-MAD's path was highest, and with springs on any other bond within the adsorbate that was about to part. ", "entrance": "PET-MAD pressed the molecule through the layer onto the slab and lifted it off in several ways, and DFT relaxed only the highest point of the lowest one or two, with the height of its centre held and springs that keep its bonds from stretching far, which can raise it. A point whose layer then moved by over 0.8 Å is passed over, so the easiest way in may be lower. It lay 4.3 Å from the slab, and at -0.31 eV against the free molecule in rev-vdW-DF2. So no clear barrier over the gas was seen, but the potential may hide one further in.", "in_rev-vdW-DF2": {"apart": {"Ru(dmbd)(CO)3*": "Ru to 3 Ru; C to 1 Ru (×2); C to 3 Ru; C to 2 Ru; O to 1 Ru"}, "at_the_top": {"bonds_to_the_slab_Å": {"Ru1–Ru(s)": [2.55, 2.66, 2.69], "C18–Ru(s)": [2.06, 2.07, 2.08], "C20–Ru(s)": [2.08, 2.53], "C22–Ru(s)": [2.01]}, "own_bonds_Å": {"C2–C5": 1.35, "C5–C6": 1.51, "C5–C10": 1.47, "C10–C11": 1.35, "C10–C14": 1.5, "Ru1–O19": 2.2, "C18–O19": 1.27, "Ru1–C20": 1.93, "C20–O21": 1.23, "Ru1–C22": 2.0, "C22–O23": 1.2}, "bader_charge_e": -1.22, "bader_charges_e": {"Ru1": 0.5, "C2": -0.05, "C5": -0.01, "C6": 0.02, "C10": -0.01, "C11": -0.08, "C14": 0.02, "C18": 0.4, "O19": -1.11, "C20": 0.56, "O21": -1.13, "C22": 0.71, "O23": -1.13}, "work_function_eV": {"the_layer_alone": 3.21, "with_it": 3.6}, "wavenumbers_cm-1": "8 28 42 58 70 71 86 100 118 127 131 194 213 218 232 242 252 301 308 334 365 379 387 403 443 449 463 473 475 482 484 543 549 641 725 762 866 879 903 949 980 1007 1022 1030 1166 1324 1342 1356 1360 1383 1391 1418 1433 1438 1458 1539 1595 1617 1699 2890 2920 2971 2972 3007 3017 3040 3053 3125 3131", "to_the_nearest_spectators_Å": ["O23–H(l) 2.25", "H17–H(l) 2.27", "C11–H(l) 2.46"]}}, "notes": ["The clean face's top is no saddle.", "In RPBE the reactant lies above the free molecule at this structure, so barriers and rates from that state mean little there."], "doubts": ["Some of these results are doubtful; see the notes after them."], "notes_on_the_results": {"doubts": ["Ru(dmbd)(CO)3* has a ligand that touches its Ru only by another atom than the usual C, which is 2.61 Å away.", "Ru(dmbd)(CO)3* on the clean face has a ligand that touches its Ru only by another atom than the usual C, which is 2.70 Å away.", "In rev-vdW-DF2 1 of 4 starts of Ru(dmbd)(CO)3* on the clean face didn't stay as they were. The lowest of those became Ru(dmbd)(CO)2* + CO*, 0.15 eV above the given state, which may be short-lived."]}, "run_times": ["a search for a fragment's layers with the learned potential PET-MAD (162 atoms): 2,599 s on 16 vCPUs (AMD EPYC).", "anneals by molecular dynamics, and relaxations with a learned potential, and not DFT (124 atoms): 93 s on one shared H100.", "relaxations with a learned potential, and not DFT (124 atoms): 1 s on one shared H100.", "rev-vdW-DF2 relaxation of a slab in our DFT code, 4 runs (124 atoms): 105 to 121 s each on 16 vCPUs (AMD EPYC).", "rev-vdW-DF2 single point on a slab in our DFT code, with a search for lower electronic states, 4 runs (124 to 147 atoms): 83 to 1,520 s each on 16 vCPUs (AMD EPYC).", "a search for a fragment's poses with the learned potential PET-MAD (123 atoms): 978 s on 16 vCPUs (AMD EPYC).", "a search for a step's saddles with the learned potential PET-MAD, 3 runs (123 to 147 atoms): 2,233 to 8,782 s each on 16 vCPUs (AMD EPYC).", "a search for a fragment's poses among spectators with the learned potential PET-MAD (147 atoms): 1,424 s on 16 vCPUs (AMD EPYC).", "rev-vdW-DF2 search for a saddle and its ends in our DFT code, with the learned potential PET-MAD choosing the steps (147 atoms): 8,298 s on 16 vCPUs (AMD EPYC).", "r²SCAN+rVV10 single point on a slab in our DFT code, with a search for lower electronic states, 2 runs (124 to 147 atoms): 439 to 580 s each on 16 vCPUs (AMD EPYC).", "optB88-vdW single point on a slab in our DFT code, with a search for lower electronic states, 2 runs (124 to 147 atoms): 150 to 177 s each on 16 vCPUs (AMD EPYC).", "RPBE single point on a slab in our DFT code, with a search for lower electronic states, 2 runs (124 to 147 atoms): 127 to 146 s each on 16 vCPUs (AMD EPYC).", "rev-vdW-DF2 force constants of an adsorbate by finite differences in our DFT code, 4 runs (147 atoms): 1,800 to 2,159 s each on 16 vCPUs (AMD EPYC)."]}